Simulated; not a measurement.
{"property": "XPS core-level shifts at a defect", "host": "zinc-blende BAs", "formula": "BAs", "space_group": "F-43m", "defect": "Sb on a site of B", "symbol": "Sb_B(0)", "charge": 0, "series": ["Core-level shifts of Sb in zinc-blende BAs", "Core-level shifts of the host's atoms around a guest on a site of B in zinc-blende BAs"], "method": "Every value is calculated by DFT, and not measured, in the plane-wave PAW program VASP 6.6.1. The cell has 216 sites, on a lattice from r²SCAN in our DFT code, with one mean-value k-point, a cutoff of 320 eV and the PAW files As_GW, B_GW and Sb_d_GW. The start is the lowest state of this charge in an earlier search of many sites, shapes and spins, in r²SCAN and HSE06. Its relaxation is in the meta-GGA r²SCAN, as a closed shell. That state's bonds, charges and core levels are used to choose at most three atoms, within 5.5 Å of the defect. On that structure, r²SCAN, the screened hybrid HSE06 and the GGA PBEsol give each one's binding energy as the difference of two total energies (ΔSCF), without and with a whole core hole. Its electron leaves the cell, the valence electrons relax, and the atoms and the other core electrons are held. The hole has no spin, and there is no spin–orbit coupling. Such an energy holds a constant of the PAW file, so only its shift is given, from a reference in the same supercell. Our own code aligns each cell with the perfect one by its far atoms' core levels, and takes out the potential of a charged defect's images, as Kumagai and Oba's point charges (Phys. Rev. B 89, 195205) in the crystal's calculated static permittivity. The warm-ups start from neutral atoms' density, which in a charged cell draws a harmless warning from VASP's mixer (BRMIX).", "definitions": "A positive shift is to a higher binding energy. It's that between two peaks of one sample, with one Fermi level, in the limit of few defects. A defect that moves the Fermi level also moves all the peaks together, which isn't counted. A charged defect's own potential is counted, with no screening by free carriers or by a nearby defect of the other sign. The initial-state part is from the Kohn–Sham core level in the ground state, and the screening part is the rest, which is negative where the electrons screen the hole better than at the reference. The final state is the one that an SCF with a closed shell reached, and there are no satellites, widths or intensities. Few atoms lie beside a dilute defect, so a shift doesn't show that its peak could be seen. A small v is a vacancy.", "lab_check": "This method missed its lab check, whose mark was a mean miss of 25%. On 36 shifts of a host's atom with one or two known bonds changed, r²SCAN's mean miss was 0.63 eV, or 56% of the measured shifts' mean size (59% in HSE06 and 52% in PBEsol). Of the 34 that were measured at 0.3 eV or more, it gave 33 the right sign and 1 almost no shift, but it gave the smaller shift of Si–H in silicon the wrong sign. All are lines of O, C, Si, Ge or As, so no metal's line was checked, and none was measured at a lone defect in a bulk crystal. They are of the same bond at a surface, at an interface or in a film, where its strain, screening and charge differ. Our shift was too large in 13 of the 14 where our defect was charged (mostly O–H), and too small in 15 of the 22 where it was neutral. On 6 shifts between two forms of a guest, mostly in heavily doped or implanted samples, r²SCAN's mean miss was 2.55 eV (89%), with every sign right. Most of that miss is from two shifts in SiO₂ between forms of opposite charge, which it made about 2.5 times too large.", "known_error": "In our tests in r²SCAN, a cell about twice as large moved 35 shifts at 16 charged defects by a mean 0.02 eV (1.5% of their mean size) and at most 0.08, and 12 shifts at 6 neutral ones by a mean 0.04 eV (6%) and at most 0.15, at a deep defect in silicon. A cutoff of 600 eV with harder PAW files for the light elements moved 20 shifts by a mean 0.01 eV (0.7%). Like atoms' core levels in the perfect cells differ by up to 0.04 eV, and mostly by under 0.01, so a shift of under 0.1 eV means little. Searching 47 defects again, with three times the random moves, found a state that was over 0.1 eV lower at 5 of their 154 stable charges (3%), all in oxides.", "notes": ["With one k-point, atoms that should be alike beside a deep defect in silicon can differ in their places and shifts, and the most shifted of them is the one given. This host has shown the same error.", "This PAW file for As freezes the shallow 3d shell that holds the hole, which can put its shifts off, above all beside O or F. "], "lines": [{"line": "Sb 3d", "atom": "Sb1", "which": "the defect's own Sb", "neighbours_in_r²SCAN": "4 As at 2.51 to 2.66 Å", "against": "the line of Sb_B(+2) in the same crystal", "shift_eV": {"r²SCAN": -1.88, "HSE06": -1.9, "PBEsol": -1.76}, "agreement_between_methods": "The three methods agree on the sign. They span 0.14 eV, or 8% of their mean size.", "parts_in_r²SCAN_eV": {"initial_state": -1.83, "screening": -0.05}, "alignment_and_images_included_in_r²SCAN_eV": -0.57, "reference_sites_in_r²SCAN": [{"neighbours": "4 As at 2.46 Å"}]}, {"line": "As 3d", "atom": "As5", "which": "the As whose bonds the defect changes most, or one of several such, which is on or near a site of its own, 2.7 Å from the nearest part of the defect", "neighbours_in_r²SCAN": "3 B at 2.04 Å, 1 Sb at 2.66 Å and 3 As at 2.83 Å", "against": "the line of As in the perfect crystal", "shift_eV": {"r²SCAN": -1.05, "HSE06": -1.15, "PBEsol": -0.91}, "agreement_between_methods": "The three methods agree on the sign. They span 0.24 eV, or 23% of their mean size.", "parts_in_r²SCAN_eV": {"initial_state": -0.54, "screening": -0.51}, "alignment_and_images_included_in_r²SCAN_eV": 0.09, "reference_sites_in_r²SCAN": [{"neighbours": "4 B at 2.07 Å"}]}, {"line": "As 3d", "atom": "As4", "which": "of the As at and around the defect, the one with the largest positive initial-state shift, which is on or near a site of its own, 2.5 Å from the nearest part of the defect", "neighbours_in_r²SCAN": "3 B at 2.03 to 2.05 Å and 1 Sb at 2.51 Å", "against": "the line of As in the perfect crystal", "note": "With the hole the far atoms feel only part of the charge that they do of a hole in the perfect crystal (71% in r²SCAN, 72% in HSE06 and 71% in PBEsol). So some charge may have fallen towards that hole, or another final state may lie close by, and this shift is less sure.", "shift_eV": {"r²SCAN": -0.14, "HSE06": -0.14, "PBEsol": -0.12}, "agreement_between_methods": "The three methods agree on the sign. They span 0.02 eV, or 15% of their mean size.", "parts_in_r²SCAN_eV": {"initial_state": 0.21, "screening": -0.35}, "alignment_and_images_included_in_r²SCAN_eV": 0.09, "reference_sites_in_r²SCAN": [{"neighbours": "4 B at 2.07 Å"}]}], "structure_in_r²SCAN": {"shape": "One Sb lies on a 4-fold site of B, with 4 As at 2.51 to 2.66 Å. Of the host's other atoms, these have drawn together: As–As from 3.38 to 2.83 Å, As–As from 3.38 to 2.83 Å and As–As from 3.38 to 2.83 Å.", "largest_force_eV_per_Å": 0.03, "triplet_above_the_closed_shell_at_this_structure_and_k_point_eV": 0.6, "nearest_and_most_shifted_atoms": {"columns": "atom, x, y and z (Å from the defect's middle), and initial-state shift (eV; As 3d, B 1s and Sb 3d) from its own site in the perfect crystal, or for one of the defect's own atoms from its reference", "rows": ["Sb1 0.000 0.000 0.000 -1.83", "As2 1.557 1.556 1.216 +0.21", "As3 -1.217 1.555 -1.557 +0.21", "As4 1.555 -1.217 -1.556 +0.21", "As5 -1.536 -1.537 1.534 -0.54", "B6 -2.328 0.167 2.327 -0.07", "B7 0.169 -2.329 2.327 -0.07", "B8 -2.328 -2.329 -0.170 -0.07", "B9 0.158 2.597 2.288 +0.15", "B10 -2.289 2.596 -0.159 +0.15", "B11 2.598 0.157 2.288 +0.15", "B12 2.598 -2.290 -0.159 +0.15", "B13 -2.289 0.157 -2.599 +0.15", "B14 0.158 -2.290 -2.599 +0.15", "B15 0.169 2.605 -2.608 +0.18", "B16 2.607 2.606 -0.170 +0.18", "B17 2.606 0.168 -2.607 +0.18"]}, "references": {"Sb_B(+2)": "One Sb lies on a 4-fold site of B, with 4 As at 2.46 Å."}, "primitive_cell_Å": ["2.3922 -2.3922 0.0000", "-2.3922 0.0000 -2.3922", "2.3922 2.3922 0.0000"], "supercell_matrix": [[-3, 0, 3], [-3, 0, -3], [-3, -6, -3]], "nearest_image_Å": 14.4}, "run_times": ["r²SCAN relaxation in VASP, with core levels and a triplet's single point, 2 runs (216 atoms): 548 to 559 s each on 16 vCPUs (AMD EPYC).", "r²SCAN relaxation of the perfect cell in VASP, with core levels (216 atoms): 388 s on 16 vCPUs (AMD EPYC).", "r²SCAN single point in VASP, and its Bader charges in critic2 (216 atoms): 219 s on 16 vCPUs (Intel Xeon).", "r²SCAN single points without a core hole and with each, in VASP, from a semilocal warm-up, 3 runs (216 atoms): 354 to 715 s each on 16 vCPUs (AMD EPYC, Intel Xeon).", "HSE06 single point without a core hole, in VASP, from a semilocal warm-up, 3 runs (216 atoms): 762 to 2,243 s each on 16 vCPUs (Intel Xeon).", "HSE06 single point with a core hole, in VASP, from a semilocal warm-up, 5 runs (216 atoms): 546 to 2,118 s each on 16 vCPUs (AMD EPYC, Intel Xeon).", "PBEsol single points without a core hole and with each, in VASP, from a semilocal warm-up, 3 runs (216 atoms): 216 to 2,838 s each on 16 vCPUs (AMD EPYC, Intel Xeon).", "PBEsol single point without a core hole, in VASP, from a semilocal warm-up (216 atoms): 89 s on 16 vCPUs (AMD EPYC)."]}